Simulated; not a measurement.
{"formula": "Pd8PtAu3", "space_group": "P-1", "property": "Mössbauer parameters", "of": {"nucleus": "197Au"}, "method": {"name": "r²SCAN", "program": "dft", "known_error": "Those of linear gold(I) were 11 to 38% too small, and those of square-planar gold(III) up to 1.9 mm/s off, most of all where the measured one is near zero. These runs use the DFT code's usual PAW data, as the ground state did."}, "notes": ["The hyperfine field rests on the calculated magnetic order, leaves out its orbital and dipolar parts, which can be as large, and isn't given as a value. It has hardly been tested at this nucleus, and may be several times off.", "Spin–orbit coupling is left out, which can move the gradients at and beside Pt and Au. In our tests it moved some heavy elements' by next to nothing, and Bi's in Bi₂Se₃ by over half.", "The gradients are those of the magnetic state, whose order, uneven filling of the orbitals or slight distortion can give a site a gradient or an asymmetry that the structure's symmetry forbids."], "caution": "Some of these results are doubtful; see the notes after them.", "structure": {"cell": {"a": 4.855, "b": 4.852, "c": 8.413, "alpha": 89.97, "beta": 106.64, "gamma": 99.47}, "sites": [["Pd", "2i", -0.0011, 0.5038, 0.1629], ["Pd", "2i", 0.0008, 0.001, 0.6691], ["Pd", "2i", 0.4997, 0.2478, 0.5837], ["Pd", "2i", 0.5002, 0.2467, 0.9173], ["Pt", "1a", 0, 0, 0], ["Au", "1g", 0, 0.5, 0.5], ["Au", "2i", 0.4975, 0.2514, 0.2492]], "relaxed_in": "r²SCAN", "starting_structure": "a calculated one from the Alexandria database"}, "values": {"sites": {"Au1": {"isomer_shift_mm_per_s": null, "quadrupole_splitting_mm_per_s": -0.1, "Vzz_1e21_V_per_m2": -0.89, "asymmetry": 0.27, "Vzz_axis": "towards a neighbouring Au", "contact_hyperfine_field_T": null}, "Au2": {"isomer_shift_mm_per_s": null, "quadrupole_splitting_mm_per_s": -0.19, "Vzz_1e21_V_per_m2": -1.75, "asymmetry": 0.24, "Vzz_axis": "along its bonds to Au and Pt", "contact_hyperfine_field_T": null}}}, "ground_state": {"method": "r²SCAN", "program": "dft", "energy_above_hull_meV_per_atom": 19, "magnetic_order": "ferromagnetic", "kind_of_order_is_decided_in_this_method": false}, "notes_on_the_results": {"notes": ["The parameters are for atoms at rest. Velocities are for the γ ray of 77.3 keV. The splitting has the sign of eQVzz, for the ground level's tabulated quadrupole moment Q of +547 mb (Stone, IAEA, INDC(NDS)-0833, 2021). A site's number counts its element's sites in the structure's order.", "At Au1 the isomer shift comes out as +0.77 mm/s.", "At Au1, a coarser mesh of k-points changes the quadrupole splitting by 0.02 mm/s.", "At Au1 the calculation gives a contact hyperfine field of −13.3 T, counted as positive along the crystal's net spin moment.", "At Au2 the isomer shift comes out as +0.79 mm/s.", "At Au2, a coarser mesh of k-points changes the quadrupole splitting by 0.02 mm/s.", "At Au2 the calculation gives a contact hyperfine field of −14.4 T, counted as positive along the crystal's net spin moment.", "By Löwdin's projections in the DFT code, Au1's d orbitals hold 9.71 electrons, and dxy + dx²−y² − (dxz + dyz)/2 − dz² is 0.00, with z along the axis of Vzz; Au2's d orbitals hold 9.70 electrons, and dxy + dx²−y² − (dxz + dyz)/2 − dz² is +0.01, with z along the axis of Vzz. These counts move charge from anions to cations, so they compare only between sites with like neighbours, and to about 0.03 electron. A positive imbalance makes Vzz more positive, but uneven p orbitals, which aren't counted, often outweigh it.", "The isomer shift is against a source in Pt, from the density at the nucleus by a straight line that is fitted to the measured shifts of 12 sites. It misses those by nearly a fifth of their range, so the shift isn't given as a value.", "The remaining notes are on the crystal's structure and ground state.", "The magnetic order is undecided, since the lowest states are too close to rank with confidence. DFT often gives a metal weak moments that the real one lacks, so this one's may not be real.", "The moments vanish in a run with spin–orbit coupling, so the magnetic order that is given may exist only without it."]}, "run_times": {"this_property": ["r²SCAN single point with electric field gradients (12 atoms, 1,040 k-points, spin-polarised): 4.0 min on 16 vCPUs (Intel Xeon).", "r²SCAN single point with electric field gradients on a coarser k-mesh as a check (12 atoms, 480 k-points, spin-polarised): 2.0 min on 16 vCPUs (Intel Xeon).", "r²SCAN single point (12 atoms, 560 k-points, spin-polarised): 4.4 min on 16 vCPUs (Intel Xeon).", "Together these used 2.8 vCPU-hours."]}}